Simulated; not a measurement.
{"material": "amorphous Ti₀.₉Hf₀.₁O₂ on monolayer MoS₂", "family": "amorphous insulators on monolayer channels", "design": {"channel": "MoS2", "host": "Ti", "guest": "Hf", "share": 0.1, "nitrogen": 0}, "what": "one cell of amorphous Ti₀.₉Hf₀.₁O₂", "formula": "Hf3Ti31O68", "method": "Quenched from the melt with the learned potential PET-MAD, which also gave the vibrations, and relaxed with its cell in r²SCAN (our DFT code). The gap with vibrations is from one snapshot, so its difference from the gap at rest is noisy. A gap is at Γ. It passes over one filled level for every 20 anions, and up to as many empty ones that are spread over fewer than ten atoms. The number of empty levels that are passed over is 0 in r²SCAN, 0 in HSE06, and in dielectric-dependent PBE0 0 at rest and 2 in the snapshot. So those four gaps may not all end on the same level. With no empty level passed over in each, and the same filled ones, the gaps would be 3.49, 4.69, 5.21 and 4.91 eV. Our DFT code is version 0.2.0, and VASP is version 6.6.1, in our patched build r10. PET-MAD gives forces in two ways, as the gradient of its energy and by a quicker direct prediction, which needn't agree with it. This cell was quenched with the gradient, and the glasses in the method's own check against measurements with the direct forces. The optical permittivity is from r²SCAN in VASP.", "check_against_measurements": {"summary": "This method failed its check, against 20 barriers for holes by photoemission on MoS₂ and WS₂ of one or more layers. A change of insulator was 1.31 eV off (root mean square), where 0.5 was allowed and predicting no change gives 1.28. The values were 1.0 eV off, and the worst, one each of TiO₂ and ZnO, 2.5 eV. Three changes of channel on silica were 0.95 eV off, against 0.57. Six conduction edges by internal photoemission were from 0.4 eV too low to 1.4 eV too high. These figures are from before hydrogen was tethered to the anions in the melt. The channel's gap, which the barrier for electrons subtracts, is unchecked, as are the density, the permittivity and the bonds.", "properties": {}}, "caveats": ["By our own rule, a cell is partly crystallised if its cations' strongest Bragg peak is over half a perfect crystal's. Glassy ones have 0.15 to 0.4 of it, and some lie between.", "The hybrid's gaps of these glasses can miss those of real films by about 2 eV either way. Silica's is 9.9 eV against a measured 8.9 (Afanas'ev and Stesmans, 2000)."], "quench_ps": 13.8, "partly_crystallised": false, "density_g_cm3": 3.73, "optical_permittivity_zz": 4.449, "gap_ev": {"r2scan": 3.492, "hse06": 4.687, "dielectric_dependent_pbe0": 5.212, "dielectric_dependent_pbe0_with_vibrations": 5.026}, "cations": {"Hf": {"anions_around": 6.667, "median_bond_angstrom": 2.122}, "Ti": {"anions_around": 5.161, "median_bond_angstrom": 1.902}}, "largest_force_left_ev_angstrom": 0.029, "structure_from_learned_potential": {"lattice_angstrom": [[11.203, 0.0, 0.0], [0.0, 11.203, 0.0], [0.0, 0.0, 11.203]], "sites_fractional": [["O", 0.2596, 0.1073, 0.5188], ["Ti", 0.0113, 0.5633, 0.3103], ["Ti", 0.3017, 0.4379, 0.3542], ["Ti", 0.4624, 0.6826, 0.45], ["O", 0.7694, 0.1952, 0.3079], ["O", 0.032, 0.7385, 0.3214], ["O", 0.0613, 0.7265, 0.5673], ["Ti", 0.2162, 0.2072, 0.0344], ["Ti", 0.0922, 0.9739, 0.8601], ["Ti", 0.9395, 0.0513, 0.0889], ["O", 0.3012, 0.1498, 0.1544], ["O", 0.2021, 0.6588, 0.778], ["Ti", 0.6962, 0.71, 0.105], ["Ti", 0.905, 0.4452, 0.7881], ["O", 0.5326, 0.5843, 0.7543], ["O", 0.7754, 0.7654, 0.2413], ["O", 0.5247, 0.03, 0.6358], ["O", 0.3729, 0.6492, 0.5929], ["Ti", 0.4233, 0.1477, 0.2665], ["O", 0.5598, 0.1111, 0.1927], ["Ti", 0.1135, 0.0869, 0.573], ["Hf", 0.8417, 0.8203, 0.8645], ["O", 0.5486, 0.652, 0.3105], ["O", 0.0603, 0.9299, 0.475], ["O", 0.095, 0.102, 0.9831], ["O", 0.6821, 0.7245, 0.9232], ["O", 0.7848, 0.0845, 0.0735], ["O", 0.3232, 0.2466, 0.919], ["O", 0.7194, 0.1662, 0.5929], ["Ti", 0.921, 0.2435, 0.3459], ["O", 0.8957, 0.5691, 0.4264], ["O", 0.946, 0.9436, 0.9539], ["Ti", 0.8723, 0.206, 0.6053], ["O", 0.5965, 0.3325, 0.1449], ["O", 0.0246, 0.5023, 0.6903], ["O", 0.9272, 0.0378, 0.6402], ["O", 0.1653, 0.5358, 0.3354], ["Ti", 0.4143, 0.7026, 0.2013], ["O", 0.1161, 0.6653, 0.0015], ["O", 0.2457, 0.3521, 0.4758], ["O", 0.6653, 0.5471, 0.123], ["O", 0.1362, 0.3403, 0.0841], ["Ti", 0.7765, 0.4865, 0.4941], ["O", 0.3897, 0.6683, 0.8896], ["O", 0.9816, 0.3854, 0.2898], ["O", 0.4925, 0.1621, 0.447], ["Ti", 0.9381, 0.883, 0.6005], ["O", 0.9417, 0.9573, 0.2197], ["O", 0.404, 0.3267, 0.2825], ["Hf", 0.5424, 0.4652, 0.2671], ["O", 0.5544, 0.3868, 0.9065], ["O", 0.5477, 0.1418, 0.8502], ["Ti", 0.6348, 0.4613, 0.7627], ["O", 0.1097, 0.2388, 0.6471], ["O", 0.49, 0.8937, 0.8937], ["O", 0.8596, 0.3341, 0.492], ["O", 0.8066, 0.3238, 0.073], ["O", 0.8214, 0.8608, 0.4675], ["O", 0.7561, 0.474, 0.8842], ["Ti", 0.6778, 0.7914, 0.5635], ["O", 0.0074, 0.8414, 0.7632], ["O", 0.73, 0.9587, 0.8384], ["O", 0.3826, 0.0019, 0.3243], ["O", 0.5867, 0.8156, 0.7097], ["O", 0.6562, 0.6441, 0.5255], ["Ti", 0.979, 0.3631, 0.1135], ["Ti", 0.158, 0.798, 0.4557], ["Ti", 0.4557, 0.2678, 0.8287], ["Ti", 0.8953, 0.8357, 0.3159], ["O", 0.304, 0.7735, 0.1041], ["O", 0.7726, 0.487, 0.665], ["Ti", 0.6984, 0.191, 0.1659], ["Ti", 0.3523, 0.5834, 0.7331], ["O", 0.9579, 0.5393, 0.1512], ["Ti", 0.5553, 0.1883, 0.5907], ["O", 0.5307, 0.8401, 0.4822], ["Ti", 0.5802, 0.9855, 0.7972], ["O", 0.5716, 0.3372, 0.6815], ["O", 0.8117, 0.7967, 0.6753], ["Ti", 0.6797, 0.4153, 0.0231], ["O", 0.3371, 0.7337, 0.3548], ["O", 0.2149, 0.8893, 0.9092], ["Ti", 0.2574, 0.297, 0.6246], ["O", 0.9738, 0.1978, 0.1779], ["O", 0.8638, 0.7326, 0.0326], ["O", 0.2746, 0.8669, 0.5348], ["O", 0.6679, 0.4364, 0.3892], ["O", 0.3933, 0.2147, 0.6772], ["O", 0.4287, 0.506, 0.4218], ["Ti", 0.971, 0.6097, 0.9993], ["O", 0.9253, 0.641, 0.8332], ["O", 0.309, 0.4282, 0.7199], ["O", 0.5485, 0.7644, 0.1107], ["Ti", 0.0544, 0.6589, 0.7204], ["Ti", 0.2538, 0.742, 0.9583], ["Hf", 0.405, 0.9852, 0.4952], ["O", 0.988, 0.1559, 0.4618], ["O", 0.1493, 0.0254, 0.7212], ["O", 0.3921, 0.5453, 0.1837], ["O", 0.886, 0.2897, 0.7447], ["O", 0.9748, 0.4429, 0.947], ["Ti", 0.5387, 0.744, 0.8502]]}, "structure_after_r2scan": {"lattice_angstrom": [[10.997, 0.125, -0.013], [0.125, 11.365, -0.306], [-0.013, -0.306, 11.077]], "sites_fractional": [["O", 0.2477, 0.088, 0.491], ["Ti", 0.0087, 0.5611, 0.3127], ["Ti", 0.2948, 0.4219, 0.3671], ["Ti", 0.4507, 0.6801, 0.4546], ["O", 0.7641, 0.2028, 0.3029], ["O", 0.0276, 0.7323, 0.3195], ["O", 0.1025, 0.6866, 0.5526], ["Ti", 0.2166, 0.1991, 0.0414], ["Ti", 0.0942, 0.9722, 0.8517], ["Ti", 0.9446, 0.0467, 0.0912], ["O", 0.289, 0.1387, 0.1681], ["O", 0.2025, 0.6577, 0.7871], ["Ti", 0.702, 0.7094, 0.1031], ["Ti", 0.9108, 0.4466, 0.7853], ["O", 0.5385, 0.5947, 0.7661], ["O", 0.7737, 0.7701, 0.2438], ["O", 0.5232, 0.0315, 0.6301], ["O", 0.3739, 0.6404, 0.6015], ["Ti", 0.4237, 0.1371, 0.2702], ["O", 0.5575, 0.1179, 0.1806], ["Ti", 0.1108, 0.0828, 0.5675], ["Hf", 0.8476, 0.8144, 0.8624], ["O", 0.5418, 0.6534, 0.3113], ["O", 0.0492, 0.9111, 0.487], ["O", 0.0934, 0.101, 0.9792], ["O", 0.6882, 0.7364, 0.9231], ["O", 0.789, 0.083, 0.0673], ["O", 0.3297, 0.239, 0.9312], ["O", 0.713, 0.1734, 0.5824], ["Ti", 0.919, 0.2434, 0.3441], ["O", 0.8934, 0.5711, 0.4331], ["O", 0.9545, 0.9336, 0.9545], ["Ti", 0.8688, 0.2099, 0.6016], ["O", 0.5971, 0.3359, 0.1349], ["O", 0.0423, 0.4885, 0.6897], ["O", 0.9178, 0.0475, 0.6465], ["O", 0.1658, 0.5214, 0.3293], ["Ti", 0.418, 0.7044, 0.1968], ["O", 0.1229, 0.6601, 0.0164], ["O", 0.2475, 0.354, 0.4994], ["O", 0.6728, 0.5497, 0.1223], ["O", 0.1386, 0.3362, 0.088], ["Ti", 0.7717, 0.4889, 0.4913], ["O", 0.3914, 0.6891, 0.8982], ["O", 0.973, 0.3857, 0.2889], ["O", 0.4798, 0.1647, 0.4482], ["Ti", 0.9258, 0.895, 0.6031], ["O", 0.942, 0.9567, 0.2235], ["O", 0.3988, 0.3265, 0.275], ["Hf", 0.5339, 0.4677, 0.2587], ["O", 0.5548, 0.3955, 0.9046], ["O", 0.556, 0.1596, 0.8252], ["Ti", 0.6342, 0.466, 0.7615], ["O", 0.1028, 0.2342, 0.6499], ["O", 0.5012, 0.9208, 0.906], ["O", 0.8606, 0.336, 0.4918], ["O", 0.8124, 0.3193, 0.0645], ["O", 0.8092, 0.8636, 0.4713], ["O", 0.7593, 0.4806, 0.8852], ["Ti", 0.6737, 0.785, 0.5667], ["O", 0.0106, 0.8393, 0.7478], ["O", 0.7393, 0.9607, 0.8293], ["O", 0.4086, 0.9871, 0.3153], ["O", 0.5788, 0.8228, 0.715], ["O", 0.6502, 0.6375, 0.528], ["Ti", 0.9776, 0.3609, 0.1138], ["Ti", 0.1705, 0.783, 0.4526], ["Ti", 0.4487, 0.28, 0.8305], ["Ti", 0.8967, 0.8405, 0.32], ["O", 0.2997, 0.7919, 0.118], ["O", 0.7733, 0.4894, 0.665], ["Ti", 0.6973, 0.1952, 0.1566], ["Ti", 0.36, 0.5883, 0.7475], ["O", 0.9558, 0.5357, 0.1514], ["Ti", 0.5473, 0.191, 0.5949], ["O", 0.5239, 0.8305, 0.4852], ["Ti", 0.5867, 0.9938, 0.7936], ["O", 0.5593, 0.3474, 0.6735], ["O", 0.8103, 0.7863, 0.6736], ["Ti", 0.6851, 0.4174, 0.019], ["O", 0.3211, 0.7238, 0.3551], ["O", 0.217, 0.8906, 0.908], ["Ti", 0.241, 0.3164, 0.6524], ["O", 0.9789, 0.1945, 0.1791], ["O", 0.87, 0.7294, 0.0344], ["O", 0.279, 0.864, 0.5374], ["O", 0.6679, 0.4399, 0.3771], ["O", 0.3732, 0.2203, 0.6792], ["O", 0.4217, 0.5087, 0.4128], ["Ti", 0.9774, 0.6053, 0.0005], ["O", 0.9357, 0.6401, 0.8292], ["O", 0.3179, 0.4331, 0.7578], ["O", 0.5478, 0.7622, 0.1028], ["Ti", 0.0631, 0.6484, 0.7088], ["Ti", 0.249, 0.7513, 0.9722], ["Hf", 0.4045, 0.9819, 0.491], ["O", 0.9807, 0.1482, 0.4579], ["O", 0.1531, 0.024, 0.7153], ["O", 0.405, 0.5548, 0.1523], ["O", 0.8798, 0.2939, 0.7455], ["O", 0.9818, 0.4411, 0.9416], ["Ti", 0.5374, 0.7672, 0.8641]]}, "run_times": ["r²SCAN and HSE06 on the channel in our DFT code, 2 runs (3 to 12 atoms): 8 to 30 s each on 16 vCPUs (AMD EPYC, Intel Xeon).", "melt and quench of the film with PET-MAD, 16 runs (126 atoms): 794 to 2,657 s each on 4 vCPUs (AMD EPYC, Intel Xeon).", "relaxation of the sheet on the film with PET-MAD and D3, 16 runs (162 atoms): 258 to 628 s each on 4 vCPUs (AMD EPYC, Intel Xeon).", "r²SCAN+rVV10 relaxation of the stack in our DFT code, 16 runs (162 atoms): 73 to 143 s each on 16 vCPUs (AMD EPYC, Intel Xeon).", "melt, quench and vibrations of the glass with PET-MAD, on its energy's gradient, 6 runs (102 atoms): 3,449 to 3,551 s each on 4 vCPUs (AMD EPYC).", "r²SCAN relaxation of the glass in our DFT code, 6 runs (102 atoms): 128 to 396 s each on 16 vCPUs (AMD EPYC, Intel Xeon).", "levels of the glass in our DFT code, once with HSE06 and twice with dielectric-dependent PBE0, 6 runs (102 atoms): 291 to 776 s each on 16 vCPUs (AMD EPYC, Intel Xeon)."]}